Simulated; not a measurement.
{"formula": "Zn5Te4S", "space_group": "Imm2", "property": "point defect", "of": {"defect": "Te on S's site"}, "method": {"name": "HSE06 supercell at one k-point, with the atoms held where r²SCAN+rVV10 left them after a search in PBEsol, and corrected for its size", "program": "VASP 6.6.1, with our DFT code for the band gap and the permittivities, and pydefect 0.10.1 for the correction"}, "notes": ["Charges from +2 to −2 were calculated, in a supercell of 50 atoms whose images lie 10.3 Å apart. There, at one mean-value k-point, away from Γ, VASP relaxed 15 defect structures with PBEsol, and then, with r²SCAN+rVV10, the best at each charge that the defect held. A relaxation stops, often at its first step in the second functional, once it is predicted to gain under 4 meV more in the first or 8 meV in the second, and that gain is counted. One that runs out of steps may have up to 50 meV left. The size correction (after Kumagai and Oba) uses a static permittivity of 10.1 to 10.5 by axis.", "An electron that might trap itself beside it wasn't sought. Only the nearest neighbours are listed, so longer bonds may be left out.", "The remaining notes are on the crystal's structure and ground state.", "The gap in r²SCAN+rVV10 is typically 20 to 30% too narrow, by our tests.", "With spin–orbit coupling a gap in r²SCAN+rVV10 is usually too narrow, so it needn't be nearer the real one than the gap without."], "structure": {"cell": {"a": 4.204, "b": 21.059, "c": 5.909}, "sites": [["Zn", "2a", 0, 0, 0], ["Zn", "4d", 0, 0.2007, 0.0522], ["Zn", "4d", 0, 0.4113, 0.0535], ["Te", "4d", 0, 0.0953, 0.2894], ["Te", "4d", 0, 0.3048, 0.2916], ["S", "2b", 0, 0.5, 0.2928]], "relaxed_in": "r²SCAN+rVV10", "starting_structure": "a calculated one, made by putting other elements into a structure from the Materials Project or the Crystallography Open Database and relaxing it with the learned potential PET-OMat"}, "values": {"host_band_gap_eV": 1.97, "stable_charges": [0], "transition_levels": []}, "ground_state": {"method": "r²SCAN+rVV10", "program": "our DFT code", "energy_above_hull_meV_per_atom": 30, "magnetic_order": "none"}, "notes_on_the_results": {"notes": ["VASP then ran HSE06 on one of the defect's structures and on the perfect cell, with the atoms held. Those are the states that were stable in r²SCAN or might become so, and the hybrid hasn't tested any other charge. The valence-band top is the perfect cell's highest level, moved by r²SCAN's step from its k-point to the true top, and the gap of 2.0 eV is HSE06's by our DFT code. These values leave out spin–orbit coupling, which narrows the ground state's gap by 0.16 eV.", "The defect is neutral at every Fermi level, with no level found in the gap. No positive state was found to be stable in the gap. No negative state was found to be stable in the gap.", "Counting from the valence-band top, the study from r²SCAN+rVV10's energies, in the same gap, has no level in the gap.", "At a charge of 0, it has 4 Zn at 2.58 to 2.66 Å, where S had 4 Zn at 2.34 to 2.43 Å."], "on_the_method": {"known_error": "This sort of defect wasn't checked systematically, but donors' levels deeper than 0.1 eV were 0.3 eV from measured ones on average, and anion vacancies' 0.5 eV."}}, "run_times": {"this_property": ["Our DFT code, r²SCAN single point, 2 runs (10 atoms): 11 s (40 k-points) and 23 s (200 k-points) on 4 vCPUs (AMD EPYC).", "Our DFT code, r²SCAN single point with band energies, 3 runs (10 atoms): from 10 s (40 k-points, bands at 8 k-points) to 23 s (40 k-points, bands at 60 k-points) on 4 vCPUs, summing to 46 s.", "Our DFT code, HSE06 single point with band energies (10 atoms, 48 k-points, bands at 1 k-point): 91 s on 16 vCPUs (AMD EPYC).", "Our DFT code, r²SCAN DFPT Γ-point phonons, permittivity and Born charges with their ground state (10 atoms, 64 k-points, 432-point k-mesh for the density and further k-points of its own for the field's response): 7.2 min on 4 vCPUs (Intel Xeon Platinum 8488C).", "pydefect, finite-size charge corrections, 12 runs: 2 to 3 s each on 4 vCPUs (AMD EPYC), summing to 25 s.", "Its runs, timed or not, include those on the perfect crystal, and the semilocal search for the defect's structures."]}}